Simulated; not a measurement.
{"formula": "Ba2CuAu6Si", "space_group": "R-3m", "property": "optical response and colour of a metal", "method": {"name": "r²SCAN", "program": "dft", "known_error": "In our tests on 21 metals, its reflectance near 633 nm missed the measured one by 4 percentage points in the median, but by 19 to 28 in copper, TiN and AuAl₂, and in an earlier test by 38 in VN."}, "notes": ["The spectrum is that of independent particles, without local fields or spin–orbit coupling. The free electrons' damping isn't calculated, but taken as 0.1 eV. The transitions between bands are smeared by 0.1 eV, and their lifetimes, which would smooth peaks and dips, are left out.", "A reflectance is a flat surface's at normal incidence, and the colour is that of its mirror reflection in daylight. They and ε are means over polarisations. The film is free-standing and has that mean ε, and the sunlight is AM1.5G. The sphere is far smaller than the wavelength, and a value for a range is a mean over photon energy. The dip is the lowest clear local minimum from 390 to 750 nm, and its place is only rough.", "r²SCAN puts the filled d bands of Au too high, so any transitions from them begin too low, in a true metal by some tenths of an eV.", "The lowest plasmon is taken as the first energy at which ε₁ rises through zero with an ε₂ under 2, or under 5 if that zero is sharp. The strongest peak of energy loss can lie far higher. Over 8 eV ε₁ often grazes zero, so the plasmon can be many eV wide, and another zero could have counted. Its energy hasn't been tested against measurement."], "values": {"unscreened_plasma_energy_of_free_electrons_eV": 4.26, "least_unscreened_plasma_energy_over_polarisations_eV": 3.18, "polarisation_of_plasmon_and_onset": "across c", "lowest_plasmon_eV": 9.42, "interband_onset_eV": null, "reflectance_percent": {"450 nm": 50, "550 nm": 47, "633 nm": 54, "650 nm": 55}, "permittivity_at_633_nm": {"ε1": -4.2, "ε2": 12}, "dip_in_reflectance": {"wavelength_nm": 560, "reflectance_percent": 46}, "interband_ε2": {"0.5 eV": 43, "0.75 eV": 31, "1 eV": 26, "1.25 eV": 20, "1.5 eV": 17, "2 eV": 11, "3 eV": 7.6, "5 eV": 5.3}, "plasmonic_quality_−ε1/ε2_at_633_nm": 0.34, "colour_CIELAB": {"L*": 75, "a*": 1, "b*": -1, "C*": 2}, "sunlight_absorbed_by_an_opaque_piece_percent": 42, "daylight_through_a_10_nm_film_percent": 34, "width_of_hyperbolic_range_eV": 0.0, "absorption_of_a_small_sphere_in_water_um2_per_um3": {"400 to 700 nm": 24, "700 to 1350 nm": 7.0}, "mean_interband_ε2_from_800_to_2500_nm": 26}, "structure": {"cell": {"a": 6.716, "c": 17.973}, "sites": [["Ba", "6c", 0, 0, 0.2826], ["Cu", "3a", 0, 0, 0], ["Au", "18h", 0.143, 0.857, 0.1078], ["Si", "3b", 0, 0, 0.5]], "relaxed_in": "r²SCAN", "starting_structure": "a calculated one from the Alexandria database"}, "ground_state": {"method": "r²SCAN", "program": "dft", "energy_above_hull_meV_per_atom": 33, "magnetic_order": "none"}, "notes_on_the_results": {"notes": ["The free electrons' plasma energy is 4.26 eV (4.7 across c and 3.2 along c). The plasmon is given for light polarised across c, where the crystal conducts best. That polarisation's ε₁ first rises through zero at 4.34 eV, but with an ε₂ of 5.4 that is too damped to count as a plasmon. The lowest zero that is sharp, or has little loss, is the plasmon at 9.42 eV.", "For light polarised across c, the ε₂ of the transitions between bands is already over 1 at 0.3 eV, the lowest energy that is looked at, so no onset is given. A clear window, in which it stays under 1 just above the plasmon, is looked for only where the plasmon lies under 5 eV.", "At 633 nm, depending on the polarisation, it reflects 55% across c and 52% along c, a contrast of 3 points.", "The absorption of a small sphere of it in water has no strong, clear peak between 0.5 and 5 eV, but rises to 73 μm² per μm³ by 5 eV. The sphere's plasmon needs ε₁ near −3.5 and a small ε₂.", "From 4.41 eV to 6.97 eV, ε₁ is negative for one polarisation and positive for another, and that is the widest of several such stretches. But to count as hyperbolic it has to be larger in size than ε₂ in both, and no such range is 0.05 eV wide. Within that stretch it comes nearest at 5.06 eV, where ε is −0.85 + 5.1i across c and 0.93 + 5.4i along c.", "The remaining notes are on the crystal's structure and ground state.", "The crystal's relaxation began in space group C2/m with 10 atoms in the primitive cell, and ended within 0.03 Å of the higher symmetry of space group R-3m."]}, "run_times": {"this_property": ["r²SCAN single point with independent-particle optics (10 atoms, 288 k-points, 156 bands, k·p interpolation between the k-points): 50 s on 16 vCPUs (AMD EPYC)."]}}